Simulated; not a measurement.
{"formula": "CdMnPtO6", "space_group": "P-31c", "property": "magnetic ordering temperature, exchange couplings and magnons", "method": {"name": "r²SCAN linear response, with a classical Monte Carlo", "program": "The DFT code and UppASD 6.0.2"}, "notes": ["These values belong to the calculated collinear order, which may well not be the real one, and another order would have others.", "The spins are turned slightly, with all the electrons free to relax, and the energy is mapped on E = −Σ J e·e over pairs of unit vectors, so a positive J favours parallel spins.", "The Curie–Weiss temperature is much rougher than an ordering temperature, and can have the wrong sign where couplings compete.", "A coupling's neighbours are the number of such pairs that an atom of its first site has, on average.", "The values leave out spin–orbit coupling.", "The remaining notes are on the crystal's structure and ground state.", "Without a U, r²SCAN can turn an insulating oxide or halide with moments into a metal.", "The magnetic orders were compared without spin–orbit coupling, which is strong on Pt, and can change which is lowest.", "r²SCAN can give a metal moments that are too large, or that the real one lacks, and can choose the wrong order."], "caution": "Some of these results are doubtful; see the notes after them.", "structure": {"cell": {"a": 5.059, "c": 9.448}, "sites": [["Cd", "2b", 0, 0, 0], ["Mn", "2c", "1/3", "2/3", 0.25], ["Pt", "2d", "2/3", "1/3", 0.25], ["O", "12i", 0.0109, 0.3727, 0.14]], "relaxed_in": "r²SCAN", "starting_structure": "a calculated one from the Alexandria database"}, "values": {"curie_temperature_K": 190, "mean_field_temperature_K": 209, "curie_weiss_temperature_K": 209, "model_keeps_the_order": true, "magnon_bandwidth_meV": 49, "mean_spins_by_hirshfeld_partitioning_μB": {"Mn": 2.59}, "chief_couplings": [{"pair": "Mn–Mn", "distance_Å": 5.06, "neighbours": 6, "J_meV": 2.59}, {"pair": "Mn–Mn", "distance_Å": 5.55, "neighbours": 6, "J_meV": 1.98}, {"pair": "Mn–Mn", "distance_Å": 7.51, "neighbours": 6, "J_meV": 1.0}, {"pair": "Mn–Mn", "distance_Å": 8.76, "neighbours": 6, "J_meV": 1.05}, {"pair": "Mn–Mn", "distance_Å": 9.06, "neighbours": 6, "J_meV": 0.14}, {"pair": "Mn–Mn", "distance_Å": 9.06, "neighbours": 6, "J_meV": 0.1}, {"pair": "Mn–Mn", "distance_Å": 9.45, "neighbours": 2, "J_meV": 0.23}, {"pair": "Mn–Mn", "distance_Å": 10.12, "neighbours": 6, "J_meV": 1.09}]}, "ground_state": {"method": "r²SCAN", "program": "dft", "energy_above_hull_meV_per_atom": 119, "magnetic_order": "ferrimagnetic", "kind_of_order_is_decided_in_this_method": false}, "notes_on_the_results": {"notes": ["An oxide or a halide without a gap is often a false metal, whose couplings can be far from the real crystal's.", "In this calculation it is a metal. The moments on Pt (0.53 μB) and O (0.17 μB) count as induced, and not as spins. Induced moments are by Hirshfeld's partitioning. The spins of Mn are given the atoms' own moments, by Hirshfeld's partitioning, since the DFT code's figure for the moment that turns with each is much smaller, or of the other sign. The magnons depend on that choice, and are rough.", "All of one atom's couplings add up to: Mn +53.9 meV. The model fades them out between 12 and 24 Å, and each sum is of the faded ones, though the chief couplings are given whole.", "In the model this order is stable against every small turn, so no spiral, canting or other order lies lower.", "The magnons are from linear spin-wave theory without anisotropy, and the stiffness D of ħω = Dq² is 1070 meV Å², the geometric mean of three principal values that run from 580 to 1400. That is an exchange stiffness A of 4.1 pJ/m. The stiffness is for the crystal's own net moment, which is 0.39 times the sum of the model's spins. With the two so far apart, neither stiffness is given as a value. The higher magnons would be broadened by the electrons' spin flips.", "The response is on a k-mesh of 600 points, with a smearing of 0.1 eV.", "A metal's distant couplings converge slowly. In our test on 142 metals of up to 16 atoms, by the force theorem, a k-mesh 1.5 times as fine, with the couplings faded out by 36 Å, changed the mean-field temperature by a median 1%. It changed those stiffnesses and magnon speeds that we would give as values by a median 3%, and one in ten by over 14%, and it reversed the order's stability against small turns in 9 of the metals.", "The remaining notes are on the crystal's structure and ground state.", "The magnetic order is undecided, since the lowest states are too close to rank with confidence.", "The Mn and Pt ions lie on a symmetry axis and, by a rough count from the net moment, may have their d level partly filled, and no run started from a Jahn–Teller distortion that alternates from ion to ion. So r²SCAN could have missed a gap that needs such a distortion, or an order of the orbitals or charges.", "Spin–orbit coupling takes the ground state's density of states at the Fermi level from 0.32 to 0.41 per eV per atom."]}, "run_times": {"this_property": ["r²SCAN single point (18 atoms, 75 k-points, spin-polarised, light settings): 13 s on 4 vCPUs (Intel Xeon).", "r²SCAN single point with exchange couplings (18 atoms, 600 k-points, spin-polarised): 15 min on 16 vCPUs (Intel Xeon).", "UppASD, classical Heisenberg Monte Carlo temperature scan with the model's ground state and spin waves (2 spins and 562 couplings per cell, supercells of some thousands of spins): 5.0 min on 2 vCPUs (AMD EPYC).", "Together these used 4.1 vCPU-hours."]}}